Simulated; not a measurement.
{"formula": "PbNi(SO4)2", "space_group": "C2/m", "property": "refractive index and optical absorption", "method": {"name": "r²SCAN+U by independent particles, moved to HSE06's gap, without excitons, local fields, phonons or spin–orbit coupling", "program": "dft", "known_error": "We have no test on magnets, and in our tests on 54 other crystals with direct gaps over 1.2 eV, it missed the refractive index measured below the gap by 3% on average."}, "notes": ["In a magnet one shift for all transitions is crude, and those within an ion's own shell, which colour many such crystals, are missing. If p, d or f levels of Pb form a band edge, spin–orbit coupling mixes them, which can brighten a weak or forbidden transition, though not one that parity forbids, and can shrink the spread between polarisations.", "Spin–orbit coupling, which is left out, narrows the band gap by an estimated 0.21 eV, and may move the onsets by as much.", "The onsets share the error of HSE06's gap. In our tests on 44 magnetic insulators of 3d metals, HSE06 missed the measured gap, mostly an edge of absorption, by 0.7 eV on average, and was usually too wide.", "The remaining notes are on the crystal's structure and ground state.", "In our tests on oxides of divalent Mn or Ni, the gap in r²SCAN with a U was mostly too narrow, by up to 1.8 eV.", "With spin–orbit coupling a gap in r²SCAN+U is usually too narrow, so it needn't be nearer the real one than the gap without.", "r²SCAN+U can choose the wrong magnetic order, or give one to a crystal that really has none."], "structure": {"cell": {"a": 8.098, "b": 5.214, "c": 7.424, "beta": 94.11}, "sites": [["Pb", "2a", 0, 0, 0], ["Ni", "2c", 0, 0, 0.5], ["S", "4i", 0.3704, 0, 0.7145], ["O", "4i", 0.245, 0, 0.5648], ["O", "4i", 0.3049, 0, 0.8959], ["O", "8j", 0.0226, 0.2673, 0.2961]], "relaxed_in": "r²SCAN+U (U = 2.4 eV on Ni)", "starting_structure": "a calculated one from the Alexandria database"}, "values": {"refractive_index_at_long_wavelengths": 1.75, "electronic_permittivity": 3.07, "refractive_index_at_589_nm": 1.77, "refractive_index_at_589_nm_by_polarisation": {"along a": 1.76, "along b": 1.77, "perpendicular to the ab plane": 1.8}, "birefringence_at_long_wavelengths": 0.044, "birefringence_at_589_nm": 0.045, "abbe_number": 51, "onset_of_direct_absorption_at_1_per_μm_eV": 5.72, "onset_above_band_gap_eV": 0.16, "onset_of_direct_absorption_at_10_per_μm_eV": 6.33, "direct_absorption_at_589_nm_per_μm": 0, "efficiency_of_an_ideal_solar_cell_0.5_μm_thick_by_direct_absorption_percent": 0.0}, "ground_state": {"method": "r²SCAN+U", "program": "dft", "energy_above_hull_meV_per_atom": 7, "magnetic_order": "antiferromagnetic"}, "notes_on_the_results": {"notes": ["Every transition is moved up by 1.25 eV, which makes the least direct gap 5.68 eV, as in HSE06. The band gap in HSE06 is 5.55 eV, and without phonons nothing is absorbed between the two.", "The transition across r²SCAN+U's least direct gap is forbidden or nearly so: its Kane energy 2|p|²/m is under 0.01 eV. The first transition at that point whose mean Kane energy is 1 eV or more lies 2.43 eV higher.", "Some polarisation reaches 1 per μm at 5.69 eV, and at 5.94 eV all of them do, a spread of 0.25 eV. The first polarisation lies at 11° from b and the last at 38° from c, 79° apart.", "Up to 13 eV, the mean ε₂, smoothed by 0.1 eV, has peaks of 1.7 at 7.2 eV, 3.8 at 8.6 eV and 3.5 at 11.8 eV."]}, "run_times": {"this_property": ["HSE06 single point with band energies (24 atoms, 16 k-points, bands at 2 k-points, spin-polarised): 47 s on 16 vCPUs (AMD EPYC).", "r²SCAN+U single point with independent-particle optics (24 atoms, 128 k-points, 171 bands, k·p interpolation between the k-points, spin-polarised): 1.7 min on 16 vCPUs (AMD EPYC).", "r²SCAN+U single point with independent-particle optics (24 atoms, 128 k-points, 1 k-point for the optics, 51 empty bands, spin-polarised): 43 s on 16 vCPUs (AMD EPYC).", "Together these used 51 vCPU-minutes."]}}